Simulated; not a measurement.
{"formula": "Cs6Ti2O7", "space_group": "P2_1/c", "property": "relaxed structure and formation energy", "method": {"name": "r²SCAN", "program": "dft", "known_error": "On oxides and halides in our tests, it missed measured formation enthalpies by 0.07 eV per atom and volumes by 1% on average. Its competing phases and elements may have used any of our builds. Put on one zero, their energies agreed within 0.13 meV per atom in nine of ten, but about one magnetic run in fifty ended in another state."}, "notes": ["A learned potential took the relaxation's first steps, and DFT finished it. No distortion of lower symmetry was looked for, except any that an order of spins or orbitals brings, so the crystal may be unstable against one.", "The hull is built from a list of measured and predicted phases of these elements, in the same method. Most of those were relaxed by a learned potential and then loosely by DFT, which in a few left the potential's cell as it was.", "In our tests the cohesive energies of 22 transition metals missed by 0.4 eV per atom on average, and a compound carries its elements' errors in proportion.", "A label such as Cs1 counts that element's sites, in the structure's order.", "The formation energy is relative to bcc Cs, ω-Ti (lower in r²SCAN than its usual form) and O₂ molecules.", "The relaxed crystal is itself among the listed phases, one from the Materials Project.", "In a wide-gap oxide of Ti, V, Nb, Ta, Mo or W, the gap in r²SCAN is typically 0 to 15% below the measured edge of absorption, by our tests."], "structure": {"cell": {"a": 7.216, "b": 9.995, "c": 12.192, "beta": 124.39}, "sites": [["Cs", "4e", 0.1018, 0.2153, 0.2217], ["Cs", "4e", 0.2963, 0.5257, 0.0494], ["Cs", "4e", 0.4637, 0.1495, 0.0814], ["Ti", "4e", 0.176, 0.6349, 0.6271], ["O", "2a", 0, 0, 0], ["O", "4e", 0.0065, 0.7155, 0.0734], ["O", "4e", 0.2415, 0.5866, 0.7878], ["O", "4e", 0.4299, 0.6627, 0.6335]], "relaxed_in": "r²SCAN", "before_relaxation": {"source": "a calculated one from the Materials Project", "space_group": "P2_1/c", "cell": {"a": 7.219, "b": 10.02, "c": 12.192, "beta": 124.4}, "sites": [["Cs", "4e", 0.1017, 0.2152, 0.2218], ["Cs", "4e", 0.2963, 0.5251, 0.0495], ["Cs", "4e", 0.4637, 0.1493, 0.0815], ["Ti", "4e", 0.1765, 0.6348, 0.6272], ["O", "2a", 0, 0, 0], ["O", "4e", 0.0068, 0.7153, 0.0728], ["O", "4e", 0.2408, 0.5866, 0.7883], ["O", "4e", 0.4319, 0.6617, 0.6342]]}}, "values": {"formation_energy_eV_per_atom": -2.397, "energy_above_hull_meV_per_atom": 0, "cohesive_energy_eV_per_atom": 4.62, "band_gap_eV": 4.03, "gap_is_direct": true, "least_direct_gap_eV": 4.03, "density_g_per_cm3": 4.6, "volume_Å3_per_atom": 24.19, "magnetic_order": "none", "dimensions_of_bonding": 3, "is_polar": false, "nearest_neighbours_Å": {"Ti–O": 1.8, "Cs–O": 2.96}, "neighbours": {"Cs1": "6 O at 3.01 to 3.30 Å [1 more O at 3.87 Å]", "Cs2": "6 O (5 at 2.96 to 3.25 and 1 at 3.71 Å)", "Cs3": "7 O at 3.11 to 3.82 Å, 3 Ti (1 at 3.69, 1 at 3.74 and 1 at 3.81 Å) and 6 Cs at 3.78 to 4.00 Å [1 more O at 4.36 Å]", "Ti": "4 O (2 at 1.80, 1 at 1.81 and 1 at 1.90 Å) [TiO₄ tetrahedron]", "O1": "2 Ti at 1.90 Å (180° apart) and 4 Cs (2 at 3.20 and 2 at 3.27 Å)", "O2": "1 Ti at 1.80 Å and 6 Cs (5 at 2.96 to 3.30 and 1 at 3.82 Å)", "O3": "1 Ti at 1.80 Å and 5 Cs at 2.97 to 3.19 Å", "O4": "1 Ti at 1.81 Å and 6 Cs at 3.05 to 3.71 Å"}, "shortest_distances_of_other_pairs_Å": {"Cs–Ti": 3.62, "Cs–Cs": 3.77, "Ti–Ti": 3.8}, "lowest_mixture_of_other_formulas": [{"formula": "Cs4TiO4", "space_group": "P2_1/c", "share_of_atoms": 0.6, "formation_energy_eV_per_atom": -2.216, "structure_is_by_analogy": true}, {"formula": "Cs2TiO3", "space_group": "Cmce", "share_of_atoms": 0.4, "formation_energy_eV_per_atom": -2.618, "structure_is_by_analogy": true}], "energy_above_that_mixture_meV_per_atom": -20}, "notes_on_the_results": {"notes": ["Through its 4 O, Ti shares a corner with 1 Ti (Ti–O–Ti 180°). That count leaves out Cs.", "Learned potentials relaxed some other structures of this formula and put them higher, and DFT didn't calculate them. The nearest is in space group P1, and is estimated to lie about 75 meV per atom higher.", "No moments survive from a start with parallel spins.", "The band gap is direct, at Γ."]}, "run_times": {"relaxation_and_ground_state": ["The learned potential PET-MAD, first guess at the structure, which DFT may not use (30 atoms): 16 s on 4 vCPUs (AMD EPYC).", "r²SCAN single point, 2 runs (30 atoms): 28 s (16 k-points, spin-polarised) and 29 s (54 k-points) on 16 vCPUs (Intel Xeon).", "r²SCAN relaxation (30 atoms, 16 k-points, 4 steps): 15 s on 16 vCPUs (Intel Xeon).", "r²SCAN single point with band energies, 2 runs (30 atoms, 16 k-points): 5 s (bands at 5 k-points) and 44 s (bands at 59 k-points) on 16 vCPUs.", "Together these used 33 vCPU-minutes."]}}